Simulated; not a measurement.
{"formula": "Ag2SnGeS4", "space_group": "Pmn2_1", "property": "point defect", "of": {"defect": "Sn vacancy"}, "method": {"name": "r²SCAN supercell at one k-point, searched from several starting structures in PBEsol, corrected for its size, and set against HSE06's band edges", "program": "VASP 6.6.1, with our DFT code for the band edges and the permittivity, and pydefect 0.10.1 for the correction"}, "notes": ["Charges from +2 to −2 were calculated, in a supercell of 64 atoms whose images lie 12.5 Å apart. There, at one mean-value k-point, away from Γ, VASP relaxed 30 defect structures with PBEsol, and then, with r²SCAN, the best at each charge that the defect held. A relaxation stops, often at its first step in the second functional, once it is predicted to gain under 4 meV more in the first or 8 meV in the second, and that gain is counted. One that runs out of steps may have up to 50 meV left. The size correction (after Kumagai and Oba) uses a static permittivity of 10 to 25 by axis.", "The band edges are HSE06's, by our DFT code, 2.2 eV apart. Aligned by the mean electrostatic potential, HSE06's valence-band top lies 0.27 eV below r²SCAN's, and its conduction-band bottom 0.15 eV above r²SCAN's, whose gap is 1.77 eV with the supercell's settings. These values leave out spin–orbit coupling, which narrows the ground state's gap by 0.02 eV. Unless it is said below, a deep level stays put while those edges move, so its depth changes by that edge's shift.", "The remaining notes are on the crystal's structure and ground state.", "r²SCAN puts Cu's and Ag's filled d levels too high, so such a compound's gap is typically 0.6 to 1.1 eV too narrow, and can close."], "caution": "Some of these results are doubtful; see the notes after them.", "structure": {"cell": {"a": 9.177, "b": 6.549, "c": 6.229}, "sites": [["Ag", "4b", 0.2464, 0.2007, 0], ["Sn", "2a", 0, 0.7357, 0.0324], ["Ge", "2a", 0, 0.3385, 0.4964], ["S", "2a", 0, 0.347, 0.1324], ["S", "2a", 0, 0.663, 0.6123], ["S", "4b", 0.2037, 0.1863, 0.5945]], "relaxed_in": "r²SCAN", "starting_structure": "a calculated one from the Alexandria database"}, "values": {"stable_charges": null, "transition_levels": null, "formation_energy_with_fermi_level_at_valence_band_top_eV": null, "formation_energy_with_fermi_level_in_mid_gap_eV": null}, "ground_state": {"method": "r²SCAN", "program": "our DFT code", "energy_above_hull_meV_per_atom": 11, "magnetic_order": "none"}, "notes_on_the_results": {"notes": ["The defect's levels aren't settled, since at a charge of +2 the whole cell rearranged. Started from the same rearrangement, the perfect supercell gains nothing that matters in PBEsol, so the rearrangement is the defect's own, and reaches too far for this cell.", "The study goes on without counting those runs of the defect, so none of the numbers below is settled. That leaves no calculated state at a charge of +2, though one there may be stable. It may lie far lower, so any formation energy below may be far too high, and any charge beyond those that were calculated is a guess. As the Fermi level rises through the gap, the defect's charge goes from 0 to −2. (0/−2) isn't settled: at a charge of −1, the search for a trapped hole found only one that has at most a quarter of its orbital on any one atom, and whose depth this method can't give. Such a carrier can still be a small polaron that one atom shares with its neighbours. By r²SCAN or r²SCAN+rVV10, with the self-interaction taken out, most that we examined had over two thirds of their orbital on seven atoms. The charge of 0 may not be stable at all, since the state at a charge of −1 may lie lower.", "At a charge of −2, its 4 nearest S (at first 2.62 to 2.79 Å away) move by up to 0.1 Å outwards and 0.1 Å inwards. At a charge of 0, its 4 nearest S (at first 2.62 to 2.79 Å away) move by up to 0.9 Å outwards and 0.1 Å inwards.", "Formation energy, not settled: 0.65 eV with the Fermi level in mid-gap (1.67 eV at the valence-band top and −1.54 eV at the conduction-band bottom), under the conditions of growth that favour the defect most, with a chemical potential, counted from the element at 0 K, of −0.47 eV for Sn, in equilibrium with solid SnS from the Materials Project and solid Sn₂S₃ from the Materials Project. Under the conditions that favour it least, it costs 0.05 eV more. Where the energy is below zero, the defect would form until it had moved the Fermi level. These energies put the crystal 11 meV per atom above its competing phases of other formulas, which is within the functional's error, so it is taken as level with them, which narrows the chemical potentials' range or fixes them.", "At a charge of +2 at least one starting structure didn't settle, or rearranged the whole cell, and is left out. At a charge of 0 or above, the vacancy's holes can bond the anions around it in many ways. So further starting structures brought those anions together, or moved one towards the empty site. The most promising new structures, if any, were also relaxed in r²SCAN, and count where it finds them clearly lower. A still lower one isn't ruled out.", "These further numbers aren't settled. A state at a charge of +2 isn't counted, since the whole cell rearranged. A state at a charge of −1 isn't counted, since a carrier might trap itself more deeply. If they are counted, then by r²SCAN's own states, at +2, +1, 0, −1 and −2, (+2/0) lies 0.24 eV above the valence-band top, the metastable (−1/−2) lies 0.36 eV above the valence-band top and (0/−2) lies 0.58 eV above the valence-band top. A carrier in a wide orbital is counted from its band edge there, and moves with it from r²SCAN to HSE06. The energy of a hole in a wide orbital depends on the cell. At its one k-point, the perfect crystal's highest filled level lies 0.30 eV below the valence-band top. At a charge of −1 the search for a trapped hole found one that is bound by 0.58 eV, but only 25% of it lies on its leading atom. The distortion that traps the hole costs 0.60 eV, so that its light would peak at 1.01 eV."], "on_the_method": {"known_error": "This sort of defect wasn't checked systematically, but donors' levels deeper than 0.1 eV were 0.4 eV from measured ones on average, and anion vacancies' 0.6 eV; formation energies were 0.5 eV off for Schottky and Frenkel pairs, nearly all in halides, and a like calculation of neutral oxygen vacancies was 0.8 eV off."}}, "run_times": {"this_property": ["Our DFT code, r²SCAN single point (16 atoms, 24 k-points): 12 s on 4 vCPUs (AMD EPYC).", "Our DFT code, HSE06 single point with band energies (16 atoms, 24 k-points, bands at 9 k-points): 3.4 min on 16 vCPUs (AMD EPYC).", "Our DFT code, r²SCAN single point with band energies (16 atoms, 64 k-points, bands at 4 k-points): 21 s on 4 vCPUs (Intel Xeon).", "Our DFT code, r²SCAN DFPT Γ-point phonons, permittivity and Born charges with their ground state (16 atoms, 36 k-points, 567-point k-mesh for the density and further k-points of its own for the field's response): 5.6 min on 16 vCPUs (AMD EPYC).", "pydefect, finite-size charge corrections, 31 runs: 2 to 4 s each on 4 vCPUs (AMD EPYC), summing to 78 s.", "Its runs, timed or not, include those on the perfect crystal, and any on an element, but not those behind its hull of competing phases."]}}